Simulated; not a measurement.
{"material": "amorphous SiO₂/largely crystalline HfO₂ with an oxide layer of 50% P and 50% W", "family": "dipole layers between amorphous silica and largely crystalline hafnia", "design": {"dopant": "W", "codopant": "P", "share": 50}, "added_cations_1e14_per_cm2": {"P": 3.63, "W": 3.63}, "method": "Learned potentials made this structure. NEP89 quenched the two films, and PET-MAD relaxed them, and then, with every mass set to 25 u, melted the middle of the stack at 5000 K, held it at 3200 K for 4.5 ps, cooled it to 1400 K in 9 ps and then to 100 K, and relaxed it. r²SCAN at 500 eV (PAW, Γ point, dipole correction) then relaxed it for up to 12 steps, towards 0.12 eV/Å. Atoms tagged 0 stayed where the potentials put them, and those tagged 2 moved as one body. The undoped stacks' and crystalline oxides' values were calculated beforehand in the DFT code, with the same PAW files. A threshold shift is the vacuum step of a blank, which is the same stack with a layer of HfO₂, less this stack's. In trials with P alone, no chain of bonds joined the silica to the hafnia in 3 of 16 cells. The shift of such a cell is that of two separate faces with the oxide between them, and not of a bonded gate stack.", "check_against_measurements": "This method missed its check: for six elements, differences between mean shifts were 0.32 V off, where 0.25 was allowed and predicting no change gives 0.44. That supports a large change's direction, and not its size. The other quantities are unchecked. No measured shift was compared for P. No measured shift was compared for W.", "limits": "There is no silicon channel, gate metal or fixed charge, and the layer was put at the interface by hand. The potentials have no explicit long-range electrostatics. PET-MAD's energies favour large dipoles more than r²SCAN's do, so it probably exaggerates differences between layers. The slab's free faces can set its gap. The melt's height is fixed by an assumed volume for each oxide, which the added thickness mostly repeats.", "note": "This is one small glass. Its step scatters from glass to glass by 0.6 to 1.2 V, depending on the layer, so only the mean of many is a prediction. A state's shares are as the DFT code divides it among the atoms, and another division would give other shares.", "zero_of_the_shifts": "The blank only adds HfO₂ to HfO₂, which should shift nothing, yet its vacuum step lies 0.26 ± 0.05 V from that of the stack with no layer, for an unknown cause. So the zero of these shifts is unsure by about that much, and those from the blank were mostly more negative than the measured ones.", "threshold_shift_of_all_cells_V": {"mean": -0.335, "standard_error": 0.097, "cells": 124, "mean_from_the_stack_with_no_layer": -0.058}, "r2SCAN": {"vacuum_step_hafnia_less_silica_eV": -1.635, "slab_gap_eV": 1.428, "highest_filled_state_shares": {"O": 0.96, "Si": 0.04, "Hf": 0.0, "P": 0.0, "W": 0.0}, "lowest_empty_state_shares": {"O": 0.41, "Si": 0.01, "Hf": 0.01, "P": 0.01, "W": 0.57}, "threshold_shift_V": 0.369, "largest_force_left_eV_per_angstrom": 0.08, "dopants": {"P": {"effective_coordination_number": 3.93, "oxygen_bond_angstrom": 1.536, "share_of_its_oxygens_on_Si": 0.38, "share_of_its_oxygens_on_Hf": 0.31}, "W": {"effective_coordination_number": 4.2, "oxygen_bond_angstrom": 1.804, "share_of_its_oxygens_on_Si": 0.12, "share_of_its_oxygens_on_Hf": 0.47}}, "Si_O_Si_bridges": 44, "oxygens_on_one_Si": 9, "O_O_bonds": 0}, "structure_from_the_learned_potentials": {"cell_angstrom": [10.5, 10.5, 31.0], "elements": "O O Si O O O O O O Si Si O Si Si Si O O O Si O O O Si O O O Si Si O O Si O O O Si O Si O O Si O O O O O Si O Si O Si Si O O Si Si Si O O O O O Si O O O O Si Si O O O O Hf O O Hf Hf O O Hf O O O Hf O O O O O O O O O Hf O O O Hf Hf O O Hf O Hf O O Hf O Hf O Hf O O O Hf O Hf Hf O O O O O Hf Hf O Hf Hf Hf Hf O O O O O O Hf O O O O Hf O O O O O O O P O O O O P O W O P O W O P O O O O O W O O W O O", "tags": "011110111000001011111011111000010110111000100010011000110110111011010101211221211111222112112222112221111222212121111222221121121111112211222222111111111111111111111111111111", "positions_angstrom": [[4.499, 5.243, 8.305], [1.857, 2.403, 10.092], [2.49, 8.152, 14.27], [7.09, 7.297, 13.286], [1.002, 7.591, 14.094], [5.368, 9.921, 8.135], [8.72, 2.455, 14.304], [10.015, 0.669, 11.205], [8.008, 7.388, 10.854], [0.792, 3.009, 8.956], [7.914, 2.068, 6.681], [8.447, 5.785, 8.814], [2.76, 0.124, 5.941], [0.438, 2.083, 6.171], [7.307, 6.424, 9.781], [2.792, 8.955, 5.527], [1.395, 6.268, 11.873], [10.447, 8.459, 11.795], [0.285, 7.156, 12.696], [6.045, 7.234, 9.054], [1.752, 0.997, 12.186], [0.823, 3.657, 5.786], [5.045, 10.135, 10.914], [5.97, 0.77, 10.16], [8.186, 9.575, 12.372], [5.623, 0.511, 14.744], [0.881, 3.124, 14.086], [3.788, 9.513, 8.328], [1.086, 4.467, 8.237], [6.609, 2.054, 5.676], [2.963, 7.455, 6.358], [2.506, 9.768, 14.138], [4.731, 3.863, 6.051], [6.478, 2.419, 13.16], [4.982, 6.083, 9.595], [4.02, 1.155, 5.522], [3.011, 6.282, 11.949], [10.43, 10.242, 13.651], [5.862, 8.825, 11.436], [8.201, 5.135, 7.358], [9.337, 1.757, 5.928], [6.716, 5.608, 6.788], [0.412, 3.083, 12.562], [8.079, 3.522, 7.385], [2.84, 0.066, 7.56], [6.01, 0.874, 8.551], [7.542, 4.626, 13.503], [5.057, 2.26, 6.209], [9.622, 5.495, 6.587], [0.624, 1.997, 11.227], [5.229, 1.389, 13.423], [3.342, 8.028, 7.835], [1.396, 0.926, 5.481], [5.08, 5.308, 6.776], [1.417, 0.418, 13.638], [8.067, 6.157, 13.94], [7.493, 1.018, 7.872], [1.323, 1.68, 14.689], [3.402, 7.337, 13.157], [1.676, 6.366, 6.375], [3.759, 6.552, 10.549], [7.278, 8.29, 11.999], [10.111, 2.912, 10.078], [4.261, 6.503, 5.978], [3.772, 9.67, 9.995], [9.498, 6.311, 13.183], [0.707, 5.04, 6.724], [9.779, 9.924, 12.188], [0.707, 1.94, 7.753], [6.694, 3.377, 15.499], [5.08, 1.998, 7.821], [4.705, 0.414, 12.296], [9.044, 4.765, 23.98], [5.526, 10.396, 21.879], [7.562, 7.405, 19.204], [3.792, 2.178, 25.086], [7.292, 2.179, 25.088], [3.74, 2.899, 19.845], [5.541, 6.127, 25.461], [8.59, 6.94, 17.422], [1.995, 10.131, 21.867], [3.048, 8.582, 20.119], [9.73, 8.257, 18.163], [8.915, 8.928, 19.849], [0.288, 8.901, 23.704], [9.045, 3.323, 25.51], [3.792, 8.901, 23.701], [5.84, 4.309, 18.02], [7.823, 2.477, 19.008], [3.796, 6.179, 23.502], [7.264, 4.89, 20.102], [1.317, 0.133, 19.711], [7.286, 8.9, 23.703], [9.037, 10.013, 23.988], [7.29, 6.181, 23.502], [9.038, 0.879, 25.46], [2.084, 4.979, 21.861], [0.293, 6.636, 21.528], [5.54, 10.017, 23.991], [7.296, 3.65, 23.694], [2.041, 3.32, 25.504], [0.307, 1.299, 21.283], [5.824, 2.436, 21.197], [5.316, 4.138, 20.062], [9.066, 5.117, 21.89], [0.292, 6.181, 23.501], [5.545, 4.767, 23.979], [5.541, 0.882, 25.467], [0.289, 7.424, 25.091], [9.145, 10.331, 21.644], [3.79, 7.425, 25.09], [5.467, 7.663, 21.018], [9.036, 8.569, 25.515], [5.431, 5.196, 21.839], [9.142, 4.024, 20.193], [8.9, 7.601, 21.427], [7.198, 6.476, 21.305], [0.29, 2.178, 25.084], [2.04, 6.125, 25.457], [3.794, 3.649, 23.692], [2.04, 0.878, 25.457], [0.288, 0.93, 23.501], [4.677, 6.117, 16.474], [7.315, 0.983, 21.4], [7.287, 7.425, 25.092], [2.01, 7.46, 22.086], [2.001, 3.925, 20.146], [2.04, 10.012, 23.985], [5.187, 9.244, 19.667], [3.658, 6.642, 21.467], [0.524, 8.479, 20.438], [8.915, 2.358, 21.427], [2.056, 2.288, 21.585], [0.284, 2.772, 19.833], [3.798, 0.93, 23.503], [2.04, 8.568, 25.513], [3.982, 1.419, 21.344], [9.961, 2.566, 17.12], [7.288, 0.931, 23.504], [0.292, 3.65, 23.69], [5.537, 8.572, 25.519], [2.044, 4.764, 23.979], [9.041, 6.127, 25.459], [5.543, 3.325, 25.505], [7.123, 10.054, 19.892], [5.631, 10.176, 17.643], [6.222, 5.33, 10.423], [0.307, 5.343, 20.004], [0.091, 4.057, 15.178], [1.788, 9.394, 20.487], [3.984, 2.478, 13.526], [1.586, 4.265, 17.855], [4.364, 8.036, 17.986], [7.68, 0.864, 16.467], [3.665, 3.987, 13.602], [4.015, 3.157, 16.461], [8.72, 1.536, 17.805], [2.281, 4.082, 14.231], [7.484, 3.191, 14.095], [7.664, 8.718, 16.418], [0.115, 4.587, 16.958], [3.57, 4.722, 12.25], [4.29, 7.605, 16.556], [9.08, 4.856, 18.034], [9.455, 0.263, 18.746], [2.917, 7.74, 15.834], [4.73, 4.717, 14.389], [3.676, 5.419, 19.855], [5.261, 4.284, 16.338], [4.14, 0.334, 19.757], [0.068, 6.313, 16.634], [6.414, 9.934, 16.131], [5.21, 8.457, 15.639], [8.014, 6.21, 15.542]]}, "structure_after_r2SCAN": {"cell_angstrom": [10.5, 10.5, 31.0], "elements": "O O Si O O O O O O Si Si O Si Si Si O O O Si O O O Si O O O Si Si O O Si O O O Si O Si O O Si O O O O O Si O Si O Si Si O O Si Si Si O O O O O Si O O O O Si Si O O O O Hf O O Hf Hf O O Hf O O O Hf O O O O O O O O O Hf O O O Hf Hf O O Hf O Hf O O Hf O Hf O Hf O O O Hf O Hf Hf O O O O O Hf Hf O Hf Hf Hf Hf O O O O O O Hf O O O O Hf O O O O O O O P O O O O P O W O P O W O P O O O O O W O O W O O", "tags": "011110111000001011111011111000010110111000100010011000110110111011010101211221211111222112112222112221111222212121111222221121121111112211222222111111111111111111111111111111", "positions_angstrom": [[4.499, 5.243, 8.305], [1.837, 2.419, 10.088], [2.447, 8.283, 14.14], [7.058, 7.365, 13.163], [0.975, 7.683, 13.953], [5.368, 9.921, 8.135], [8.692, 2.556, 14.125], [9.921, 0.82, 11.225], [7.998, 7.556, 10.737], [0.792, 3.009, 8.956], [7.914, 2.068, 6.681], [8.447, 5.785, 8.814], [2.76, 0.124, 5.941], [0.438, 2.083, 6.171], [7.315, 6.515, 9.72], [2.792, 8.955, 5.527], [1.364, 6.49, 11.648], [10.41, 8.663, 11.728], [0.262, 7.313, 12.534], [6.072, 7.284, 8.924], [1.674, 1.073, 12.17], [0.823, 3.657, 5.786], [4.987, 10.203, 10.89], [5.941, 0.819, 10.155], [8.121, 9.68, 12.375], [5.65, 0.865, 14.609], [0.892, 3.312, 13.979], [3.788, 9.513, 8.328], [1.086, 4.467, 8.237], [6.609, 2.054, 5.676], [2.963, 7.455, 6.358], [2.418, 9.901, 14.133], [4.731, 3.863, 6.051], [6.489, 2.575, 12.874], [5.0, 6.176, 9.522], [4.02, 1.155, 5.522], [2.973, 6.501, 11.758], [10.345, 10.387, 13.671], [5.812, 8.903, 11.397], [8.201, 5.135, 7.358], [9.337, 1.757, 5.928], [6.716, 5.608, 6.788], [0.423, 3.237, 12.464], [8.079, 3.522, 7.385], [2.84, 0.066, 7.56], [6.01, 0.874, 8.551], [7.578, 4.738, 13.265], [5.057, 2.26, 6.209], [9.622, 5.495, 6.587], [0.575, 2.088, 11.2], [5.211, 1.614, 13.222], [3.342, 8.028, 7.835], [1.396, 0.926, 5.481], [5.08, 5.308, 6.776], [1.339, 0.554, 13.638], [8.084, 6.247, 13.754], [7.493, 1.018, 7.872], [1.293, 1.875, 14.628], [3.356, 7.543, 12.974], [1.676, 6.366, 6.375], [3.774, 6.764, 10.399], [7.248, 8.395, 11.916], [10.081, 2.973, 10.03], [4.261, 6.503, 5.978], [3.722, 9.718, 9.982], [9.493, 6.432, 12.977], [0.707, 5.04, 6.724], [9.704, 10.076, 12.197], [0.707, 1.94, 7.753], [6.646, 3.518, 15.231], [5.08, 1.998, 7.821], [4.631, 0.511, 12.252], [8.944, 5.072, 23.672], [5.411, 10.664, 21.556], [7.6, 7.626, 18.93], [3.692, 2.485, 24.778], [7.192, 2.486, 24.78], [3.643, 3.185, 19.571], [5.441, 6.434, 25.153], [8.583, 7.284, 17.134], [1.925, 10.418, 21.544], [3.015, 8.839, 19.834], [9.559, 8.8, 17.779], [8.846, 9.236, 19.59], [0.188, 9.208, 23.396], [8.945, 3.63, 25.202], [3.692, 9.208, 23.393], [5.81, 4.538, 17.758], [7.803, 2.825, 18.53], [3.696, 6.486, 23.194], [7.174, 5.158, 19.817], [1.385, 0.402, 19.349], [7.186, 9.206, 23.395], [8.937, 10.32, 23.679], [7.19, 6.488, 23.194], [8.938, 1.186, 25.152], [1.985, 5.29, 21.554], [0.223, 6.945, 21.228], [5.44, 10.324, 23.682], [7.197, 3.958, 23.386], [1.941, 3.627, 25.196], [0.175, 1.549, 20.886], [5.733, 2.699, 20.877], [5.228, 4.413, 19.779], [8.98, 5.415, 21.58], [0.193, 6.488, 23.193], [5.445, 5.074, 23.671], [5.441, 1.189, 25.159], [0.189, 7.731, 24.782], [9.026, 10.609, 21.435], [3.691, 7.732, 24.782], [5.427, 7.935, 20.719], [8.936, 8.876, 25.207], [5.341, 5.484, 21.542], [9.052, 4.334, 19.876], [8.836, 7.907, 21.162], [7.141, 6.749, 21.015], [0.191, 2.484, 24.776], [1.94, 6.432, 25.149], [3.695, 3.956, 23.384], [1.94, 1.185, 25.149], [0.188, 1.237, 23.193], [5.002, 6.469, 16.155], [7.212, 1.259, 21.124], [7.187, 7.732, 24.783], [1.935, 7.768, 21.779], [1.914, 4.22, 19.852], [1.94, 10.319, 23.677], [5.123, 9.537, 19.394], [3.588, 6.94, 21.155], [0.467, 8.786, 20.1], [8.781, 2.631, 21.043], [1.922, 2.551, 21.246], [0.194, 3.096, 19.532], [3.698, 1.237, 23.195], [1.94, 8.875, 25.205], [3.855, 1.687, 21.014], [10.052, 2.789, 16.908], [7.188, 1.238, 23.196], [0.193, 3.957, 23.382], [5.438, 8.879, 25.211], [1.944, 5.071, 23.671], [8.941, 6.434, 25.151], [5.443, 3.632, 25.197], [7.071, 10.327, 19.607], [5.667, 10.435, 17.412], [6.213, 5.474, 10.421], [0.216, 5.668, 19.691], [0.053, 4.317, 14.973], [1.756, 9.673, 20.165], [3.993, 2.723, 13.282], [1.561, 4.562, 17.604], [4.404, 8.268, 17.728], [7.867, 0.912, 16.303], [3.643, 4.22, 13.398], [3.965, 3.542, 16.201], [8.834, 1.757, 17.608], [2.288, 4.269, 14.095], [7.479, 3.314, 13.856], [7.52, 8.815, 16.063], [0.082, 4.905, 16.733], [3.47, 4.918, 12.043], [4.349, 7.857, 16.291], [9.035, 5.106, 17.753], [9.493, 0.732, 18.908], [2.936, 7.76, 15.65], [4.713, 4.989, 14.133], [3.604, 5.702, 19.556], [5.304, 4.557, 16.06], [4.082, 0.625, 19.419], [0.078, 6.649, 16.474], [6.423, 10.195, 15.892], [5.057, 8.874, 15.362], [8.075, 6.268, 15.353]]}, "run_times": ["melt and quench of 2 cells with the learned potential PET-MAD, 64 runs (174 atoms): 2,220 to 6,675 s each on 4 vCPUs (AMD EPYC, Intel Xeon).", "r²SCAN relaxation, 128 runs (174 atoms): 137 to 687 s each on 16 vCPUs (AMD EPYC, Intel Xeon).", "HSE06 single point, 4 runs (174 atoms): 412 to 804 s each on 16 vCPUs (AMD EPYC, Intel Xeon)."]}